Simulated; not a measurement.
{"formula": "NiV2O6", "space_group": "Pbcn", "property": "infrared spectrum", "method": {"name": "r²SCAN+U (U = 2.4 eV on Ni and 1 eV on V), from the harmonic vibrations at Γ and the Born charges, with those charges from Berry phases, and with the electronic permittivity in HSE06", "program": "dft", "known_error": "In our tests of r²SCAN on 200 measured infrared and Raman lines of 41 crystals, half of the frequencies were within 1.6% and nine in ten within 7%, soft ones worst, but no intensity was compared with a measurement; none of those tests was on a magnet."}, "notes": ["In our tests HSE06's electronic permittivity was 5% below the measured one in MnO, and 7 to 25% below PBEsol+U's in four oxides.", "By symmetry, the optical modes are 13Ag + 14B1g + 13B2g + 14B3g, seen in Raman spectra alone; 13B1u + 12B2u + 13B3u, seen in infrared spectra alone; and 13Au, seen in neither.", "Only a few kinds of bond are examined in naming a mode's motion, so it may also stretch others.", "The lines are at their harmonic, transverse frequencies. Stability away from Γ wasn't calculated. Intensities are areas, averaged over directions and for a mole of the formula as it's written. A relative one has the largest as 100, and is null where symmetry forbids the line. Brackets give the direction of the field that is absorbed. Only the main shares of the kinetic energy are given.", "The remaining notes are on the crystal's structure and ground state.", "In our tests on oxides of divalent Mn or Ni, the gap in r²SCAN with a U was mostly too narrow, by up to 1.8 eV.", "r²SCAN+U can choose the wrong magnetic order, or give one to a crystal that really has none."], "caution": "Some of these results are doubtful; see the notes after them.", "values": {"infrared_active_lines": 38, "strongest_line_cm-1": 718, "its_intensity_km_per_mol": 1966, "total_intensity_km_per_mol": 13239, "highest_polar_longitudinal_frequency_cm-1": 918, "lines": [{"frequency_cm-1": 70, "symmetry": "Au", "relative_intensity": null, "raman_active": false, "kinetic_energy": "Ni 36%, O 33%, V 31%"}, {"frequency_cm-1": 87, "symmetry": "B3g", "relative_intensity": null, "raman_active": true, "kinetic_energy": "V 69%, O 30%"}, {"frequency_cm-1": 107, "symmetry": "Ag", "relative_intensity": null, "raman_active": true, "kinetic_energy": "V 59%, O 39%"}, {"frequency_cm-1": 121, "symmetry": "B3u (∥ a)", "relative_intensity": 0, "raman_active": false, "kinetic_energy": "Ni 49%, O 26%, V 25%"}, {"frequency_cm-1": 138, "symmetry": "B2u (∥ b)", "relative_intensity": 11, "raman_active": false, "kinetic_energy": "V 59%, Ni 25%, O 16%"}, {"frequency_cm-1": 151, "symmetry": "B1g", "relative_intensity": null, "raman_active": true, "kinetic_energy": "V 52%, O 37%"}, {"frequency_cm-1": 156, "symmetry": "B2g", "relative_intensity": null, "raman_active": true, "kinetic_energy": "V 47%, O 27%, Ni 26%"}, {"frequency_cm-1": 159, "symmetry": "B3g", "relative_intensity": null, "raman_active": true, "kinetic_energy": "Ni 50%, V 30%, O 20%"}, {"frequency_cm-1": 171, "symmetry": "B2g", "relative_intensity": null, "raman_active": true, "kinetic_energy": "V 43%, O 36%, Ni 21%"}, {"frequency_cm-1": 176, "symmetry": "B1g", "relative_intensity": null, "raman_active": true, "kinetic_energy": "Ni 75%"}, {"frequency_cm-1": 178, "symmetry": "Ag", "relative_intensity": null, "raman_active": true, "kinetic_energy": "Ni 66%, O 24%"}, {"frequency_cm-1": 180, "symmetry": "B1u (∥ c)", "relative_intensity": 3, "raman_active": false, "kinetic_energy": "Ni 60%, O 21%, V 18%"}, {"frequency_cm-1": 194, "symmetry": "B1u (∥ c)", "relative_intensity": 3, "raman_active": false, "kinetic_energy": "Ni 43%, O 30%, V 27%"}, {"frequency_cm-1": 197, "symmetry": "B3g", "relative_intensity": null, "raman_active": true, "kinetic_energy": "O 49%, Ni 36%, V 15%"}, {"frequency_cm-1": 217, "symmetry": "B3u (∥ a)", "relative_intensity": 15, "raman_active": false, "kinetic_energy": "Ni 43%, O 40%, V 17%"}, {"frequency_cm-1": 218, "symmetry": "B2u (∥ b)", "relative_intensity": 0, "raman_active": false, "kinetic_energy": "O 62%, V 31%"}, {"frequency_cm-1": 218, "symmetry": "B1g", "relative_intensity": null, "raman_active": true, "kinetic_energy": "Ni 44%, O 41%, V 15%"}, {"frequency_cm-1": 223, "symmetry": "B3g", "relative_intensity": null, "raman_active": true, "kinetic_energy": "Ni 46%, V 33%, O 21%"}, {"frequency_cm-1": 225, "symmetry": "Au", "relative_intensity": null, "raman_active": false, "kinetic_energy": "Ni 39%, V 36%, O 24%"}, {"frequency_cm-1": 228, "symmetry": "B2g", "relative_intensity": null, "raman_active": true, "kinetic_energy": "Ni 36%, O 34%, V 30%"}, {"frequency_cm-1": 229, "symmetry": "B3u (∥ a)", "relative_intensity": 3, "raman_active": false, "kinetic_energy": "O 37%, V 34%, Ni 30%"}, {"frequency_cm-1": 238, "symmetry": "B1u (∥ c)", "relative_intensity": 12, "raman_active": false, "kinetic_energy": "O 64%, V 32%"}, {"frequency_cm-1": 239, "symmetry": "B1g", "relative_intensity": null, "raman_active": true, "kinetic_energy": "V 46%, O 30%, Ni 24%"}, {"frequency_cm-1": 245, "symmetry": "Au", "relative_intensity": null, "raman_active": false, "kinetic_energy": "V 60%, O 40%"}, {"frequency_cm-1": 251, "symmetry": "B3g", "relative_intensity": null, "raman_active": true, "kinetic_energy": "O 69%, Ni 22%"}, {"frequency_cm-1": 254, "symmetry": "Ag", "relative_intensity": null, "raman_active": true, "kinetic_energy": "V 54%, O 45%"}, {"frequency_cm-1": 261, "symmetry": "B1u (∥ c)", "relative_intensity": 66, "raman_active": false, "kinetic_energy": "O 56%, V 31%"}, {"frequency_cm-1": 262, "symmetry": "Ag", "relative_intensity": null, "raman_active": true, "kinetic_energy": "O 64%, Ni 18%, V 18%"}, {"frequency_cm-1": 269, "symmetry": "B3u (∥ a)", "relative_intensity": 7, "raman_active": false, "kinetic_energy": "O 62%, Ni 31%"}, {"frequency_cm-1": 273, "symmetry": "B2u (∥ b)", "relative_intensity": 59, "raman_active": false, "kinetic_energy": "O 44%, Ni 33%, V 23%"}, {"frequency_cm-1": 280, "symmetry": "B2u (∥ b)", "relative_intensity": 0, "raman_active": false, "kinetic_energy": "O 65%, V 25%"}, {"frequency_cm-1": 285, "symmetry": "Ag", "relative_intensity": null, "raman_active": true, "kinetic_energy": "O 72%, V 20%"}, {"frequency_cm-1": 286, "symmetry": "B2g", "relative_intensity": null, "raman_active": true, "kinetic_energy": "O 64%, V 26%"}, {"frequency_cm-1": 291, "symmetry": "B1u (∥ c)", "relative_intensity": 13, "raman_active": false, "kinetic_energy": "O 61%, V 28%"}, {"frequency_cm-1": 293, "symmetry": "Au", "relative_intensity": null, "raman_active": false, "kinetic_energy": "V 44%, O 33%, Ni 23%"}, {"frequency_cm-1": 296, "symmetry": "B1g", "relative_intensity": null, "raman_active": true, "kinetic_energy": "O 39%, V 36%, Ni 24%"}, {"frequency_cm-1": 306, "symmetry": "B2g", "relative_intensity": null, "raman_active": true, "kinetic_energy": "O 50%, V 48%"}, {"frequency_cm-1": 307, "symmetry": "B3g", "relative_intensity": null, "raman_active": true, "kinetic_energy": "O 41%, Ni 35%, V 24%"}, {"frequency_cm-1": 309, "symmetry": "B2u (∥ b)", "relative_intensity": 0, "raman_active": false, "kinetic_energy": "O 88%"}, {"frequency_cm-1": 311, "symmetry": "B3u (∥ a)", "relative_intensity": 0, "raman_active": false, "kinetic_energy": "V 60%, O 36%"}, {"frequency_cm-1": 316, "symmetry": "B1u (∥ c)", "relative_intensity": 0, "raman_active": false, "kinetic_energy": "O 79%"}, {"frequency_cm-1": 321, "symmetry": "B3g", "relative_intensity": null, "raman_active": true, "kinetic_energy": "O 93%"}, {"frequency_cm-1": 325, "symmetry": "B1g", "relative_intensity": null, "raman_active": true, "kinetic_energy": "O 79%, V 19%"}, {"frequency_cm-1": 329, "symmetry": "B3u (∥ a)", "relative_intensity": 5, "raman_active": false, "kinetic_energy": "O 76%, V 22%"}, {"frequency_cm-1": 333, "symmetry": "Ag", "relative_intensity": null, "raman_active": true, "kinetic_energy": "O 59%, V 41%"}, {"frequency_cm-1": 339, "symmetry": "Au", "relative_intensity": null, "raman_active": false, "kinetic_energy": "O 91%"}, {"frequency_cm-1": 343, "symmetry": "Ag", "relative_intensity": null, "raman_active": true, "kinetic_energy": "O 75%, V 22%"}, {"frequency_cm-1": 345, "symmetry": "Au", "relative_intensity": null, "raman_active": false, "kinetic_energy": "O 83%, V 16%"}, {"frequency_cm-1": 349, "symmetry": "B1u (∥ c)", "relative_intensity": 11, "raman_active": false, "kinetic_energy": "O 68%, Ni 20%"}, {"frequency_cm-1": 350, "symmetry": "B2g", "relative_intensity": null, "raman_active": true, "kinetic_energy": "O 94%"}, {"frequency_cm-1": 356, "symmetry": "B1g", "relative_intensity": null, "raman_active": true, "kinetic_energy": "O 75%, V 20%"}, {"frequency_cm-1": 369, "symmetry": "B1u (∥ c)", "relative_intensity": 2, "raman_active": false, "kinetic_energy": "O 68%, V 26%"}, {"frequency_cm-1": 370, "symmetry": "B2g", "relative_intensity": null, "raman_active": true, "kinetic_energy": "O 78%, V 18%"}, {"frequency_cm-1": 370, "symmetry": "B3u (∥ a)", "relative_intensity": 3, "raman_active": false, "kinetic_energy": "O 78%"}, {"frequency_cm-1": 378, "symmetry": "Au", "relative_intensity": null, "raman_active": false, "kinetic_energy": "O 72%, V 28%"}, {"frequency_cm-1": 388, "symmetry": "Ag", "relative_intensity": null, "raman_active": true, "kinetic_energy": "O 94%"}, {"frequency_cm-1": 388, "symmetry": "B1g", "relative_intensity": null, "raman_active": true, "kinetic_energy": "O 67%, V 23%"}, {"frequency_cm-1": 397, "symmetry": "B3g", "relative_intensity": null, "raman_active": true, "kinetic_energy": "O 76%, V 23%"}, {"frequency_cm-1": 399, "symmetry": "B1g", "relative_intensity": null, "raman_active": true, "kinetic_energy": "O 87%"}, {"frequency_cm-1": 404, "symmetry": "Au", "relative_intensity": null, "raman_active": false, "kinetic_energy": "O 86%"}, {"frequency_cm-1": 408, "symmetry": "B2u (∥ b)", "relative_intensity": 13, "raman_active": false, "kinetic_energy": "O 71%, V 29%"}, {"frequency_cm-1": 410, "symmetry": "B3g", "relative_intensity": null, "raman_active": true, "kinetic_energy": "O 87%"}, {"frequency_cm-1": 422, "symmetry": "Ag", "relative_intensity": null, "raman_active": true, "kinetic_energy": "O 92%"}, {"frequency_cm-1": 427, "symmetry": "B1u (∥ c)", "relative_intensity": 2, "raman_active": false, "kinetic_energy": "O 87%"}, {"frequency_cm-1": 432, "symmetry": "B3u (∥ a)", "relative_intensity": 5, "raman_active": false, "kinetic_energy": "O 92%"}, {"frequency_cm-1": 433, "symmetry": "B2u (∥ b)", "relative_intensity": 6, "raman_active": false, "kinetic_energy": "O 97%"}, {"frequency_cm-1": 440, "symmetry": "B2g", "relative_intensity": null, "raman_active": true, "kinetic_energy": "O 94%"}, {"frequency_cm-1": 460, "symmetry": "B1g", "relative_intensity": null, "raman_active": true, "kinetic_energy": "O 98%"}, {"frequency_cm-1": 462, "symmetry": "B3g", "relative_intensity": null, "raman_active": true, "kinetic_energy": "O 77%, V 23%"}, {"frequency_cm-1": 468, "symmetry": "B2u (∥ b)", "relative_intensity": 6, "raman_active": false, "kinetic_energy": "O 93%"}, {"frequency_cm-1": 469, "symmetry": "B3u (∥ a)", "relative_intensity": 9, "raman_active": false, "kinetic_energy": "O 90%"}, {"frequency_cm-1": 472, "symmetry": "Au", "relative_intensity": null, "raman_active": false, "kinetic_energy": "O 97%"}, {"frequency_cm-1": 478, "symmetry": "B2g", "relative_intensity": null, "raman_active": true, "kinetic_energy": "O 92%"}, {"frequency_cm-1": 479, "symmetry": "Ag", "relative_intensity": null, "raman_active": true, "kinetic_energy": "O 94%"}, {"frequency_cm-1": 489, "symmetry": "B3u (∥ a)", "relative_intensity": 2, "raman_active": false, "kinetic_energy": "O 89%"}, {"frequency_cm-1": 490, "symmetry": "B2g", "relative_intensity": null, "raman_active": true, "kinetic_energy": "O 89%"}, {"frequency_cm-1": 491, "symmetry": "B1u (∥ c)", "relative_intensity": 6, "raman_active": false, "kinetic_energy": "O 92%"}, {"frequency_cm-1": 494, "symmetry": "B3g", "relative_intensity": null, "raman_active": true, "kinetic_energy": "O 79%, V 21%"}, {"frequency_cm-1": 495, "symmetry": "B2u (∥ b)", "relative_intensity": 43, "raman_active": false, "kinetic_energy": "O 71%, V 29%"}, {"frequency_cm-1": 507, "symmetry": "B1g", "relative_intensity": null, "raman_active": true, "kinetic_energy": "O 83%, V 16%"}, {"frequency_cm-1": 531, "symmetry": "Au", "relative_intensity": null, "raman_active": false, "kinetic_energy": "O 89%"}, {"frequency_cm-1": 587, "symmetry": "B1u (∥ c)", "relative_intensity": 98, "raman_active": false, "kinetic_energy": "O 90%", "motion": "stretches V–O"}, {"frequency_cm-1": 590, "symmetry": "Ag", "relative_intensity": null, "raman_active": true, "kinetic_energy": "O 91%", "motion": "stretches V–O"}, {"frequency_cm-1": 598, "symmetry": "Au", "relative_intensity": null, "raman_active": false, "kinetic_energy": "O 81%, V 19%", "motion": "stretches V–O"}, {"frequency_cm-1": 600, "symmetry": "B1g", "relative_intensity": null, "raman_active": true, "kinetic_energy": "O 80%, V 20%", "motion": "stretches V–O"}, {"frequency_cm-1": 632, "symmetry": "B3g", "relative_intensity": null, "raman_active": true, "kinetic_energy": "O 96%", "motion": "stretches V–O"}, {"frequency_cm-1": 645, "symmetry": "B2u (∥ b)", "relative_intensity": 20, "raman_active": false, "kinetic_energy": "O 96%", "motion": "stretches V–O"}, {"frequency_cm-1": 657, "symmetry": "B3u (∥ a)", "relative_intensity": 67, "raman_active": false, "kinetic_energy": "O 73%, V 27%", "motion": "stretches V–O"}, {"frequency_cm-1": 695, "symmetry": "B1u (∥ c)", "relative_intensity": 38, "raman_active": false, "kinetic_energy": "O 72%, V 28%", "motion": "stretches V–O"}, {"frequency_cm-1": 704, "symmetry": "B2g", "relative_intensity": null, "raman_active": true, "kinetic_energy": "O 80%, V 20%", "motion": "stretches V–O"}, {"frequency_cm-1": 718, "symmetry": "B3u (∥ a)", "relative_intensity": 100, "raman_active": false, "kinetic_energy": "O 75%, V 24%", "motion": "stretches V–O"}, {"frequency_cm-1": 723, "symmetry": "Ag", "relative_intensity": null, "raman_active": true, "kinetic_energy": "O 72%, V 28%", "motion": "stretches V–O"}, {"frequency_cm-1": 730, "symmetry": "Au", "relative_intensity": null, "raman_active": false, "kinetic_energy": "O 78%, V 22%", "motion": "stretches V–O"}, {"frequency_cm-1": 731, "symmetry": "B1g", "relative_intensity": null, "raman_active": true, "kinetic_energy": "O 80%, V 20%", "motion": "stretches V–O"}, {"frequency_cm-1": 766, "symmetry": "B3g", "relative_intensity": null, "raman_active": true, "kinetic_energy": "O 74%, V 26%", "motion": "stretches V–O"}, {"frequency_cm-1": 768, "symmetry": "B2u (∥ b)", "relative_intensity": 7, "raman_active": false, "kinetic_energy": "O 71%, V 29%", "motion": "stretches V–O"}, {"frequency_cm-1": 821, "symmetry": "B2u (∥ b)", "relative_intensity": 27, "raman_active": false, "kinetic_energy": "O 89%", "motion": "stretches V–O"}, {"frequency_cm-1": 825, "symmetry": "Au", "relative_intensity": null, "raman_active": false, "kinetic_energy": "O 92%", "motion": "stretches V–O"}, {"frequency_cm-1": 833, "symmetry": "B1g", "relative_intensity": null, "raman_active": true, "kinetic_energy": "O 91%", "motion": "stretches V–O"}, {"frequency_cm-1": 833, "symmetry": "B3g", "relative_intensity": null, "raman_active": true, "kinetic_energy": "O 88%", "motion": "stretches V–O"}, {"frequency_cm-1": 855, "symmetry": "B3u (∥ a)", "relative_intensity": 0, "raman_active": false, "kinetic_energy": "O 89%", "motion": "stretches V–O"}, {"frequency_cm-1": 859, "symmetry": "B2g", "relative_intensity": null, "raman_active": true, "kinetic_energy": "O 86%", "motion": "stretches V–O"}, {"frequency_cm-1": 881, "symmetry": "B1u (∥ c)", "relative_intensity": 9, "raman_active": false, "kinetic_energy": "O 76%, V 24%", "motion": "stretches V–O"}, {"frequency_cm-1": 899, "symmetry": "Ag", "relative_intensity": null, "raman_active": true, "kinetic_energy": "O 78%, V 22%", "motion": "stretches V–O"}, {"frequency_cm-1": 902, "symmetry": "B2g", "relative_intensity": null, "raman_active": true, "kinetic_energy": "O 76%, V 24%", "motion": "stretches V–O"}]}, "structure": {"cell": {"a": 13.381, "b": 5.531, "c": 4.788}, "sites": [["Ni", "4c", 0, 0.1622, 0.25], ["V", "8d", 0.1618, 0.319, 0.7441], ["O", "8d", 0.0829, 0.1254, 0.9004], ["O", "8d", 0.0966, 0.3944, 0.4389], ["O", "8d", 0.2463, 0.367, 0.0913]], "relaxed_in": "r²SCAN+U (U = 2.4 eV on Ni and 1 eV on V)", "starting_structure": "a calculated one from the Materials Cloud three-dimensional crystals database, as copied in the data set Massive Atomic Diversity"}, "ground_state": {"method": "r²SCAN+U", "program": "dft", "energy_above_hull_meV_per_atom": 7, "magnetic_order": "ferromagnetic", "kind_of_order_is_decided_in_this_method": false}, "notes_on_the_results": {"notes": ["The second strongest line, at 587 cm⁻¹, is 98% as strong as the strongest, so a small error could make them change places.", "The Born charges, as means over directions and each element's atoms, are 2.65 for Ni, 5.81 for V and −2.38 for O. A line's dipole needn't follow from the mean Born charges, since their principal values run from 2.23 to 3.45 for Ni, from 4.57 to 6.87 for V and from −4.86 to −0.77 for O.", "The remaining notes are on the crystal's structure and ground state.", "Another structure of this formula, a measured one (COD 2002496) in space group P-1, lies 7 meV per atom below the crystal.", "The magnetic order is undecided, since the lowest states are too close to rank with confidence."]}, "run_times": {"this_property": ["r²SCAN+U finite-difference Γ-point phonons with their ground state (36 atoms, 48 k-points, spin-polarised): 28 min on 16 vCPUs (AMD EPYC).", "r²SCAN+U single point with Berry-phase polarisation, 28 runs (36 atoms, 108 k-points, spin-polarised): 2.9 to 14 min each on 16 vCPUs, summing to 3.8 h.", "HSE06 single point (36 atoms, 12 k-points, spin-polarised): 45 s on 16 vCPUs (AMD EPYC).", "HSE06 DFPT permittivity and Born charges with their ground state (36 atoms, 12 k-points, spin-polarised): 28 min on 32 vCPUs (AMD EPYC).", "Together these used 83 vCPU-hours."]}}